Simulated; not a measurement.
{"formula": "C9H11N3O2S", "space_group": "P-1", "property": "effective masses", "method": {"name": "r²SCAN+rVV10 without spin–orbit coupling or phonons, as the bare bands' conductivity masses, averaged over each edge's carriers at 300 K", "program": "The DFT code and BoltzTraP2 26.3.1"}, "notes": ["A carrier's mass is the harmonic mean over directions.", "The distance to the next band is the least at one k-point, among the states within 0.1 eV of the edge.", "Coordinates of k are in the reciprocal axes of the conventional cell.", "The remaining notes are on the crystal's structure and ground state.", "In a crystal of molecules, the gap in r²SCAN+rVV10 was typically 35 to 45% narrower than by G₀W₀ in our tests."], "caution": "Some of these results are doubtful; see the notes after them.", "values": {"electron_mass_mₑ": 2.1, "electron_masses_by_direction_mₑ": {"at 11° from [11−1]": 1.4, "at 4° from [1−1−1]": 2.2, "at 25° from a": 4.0}, "electron_density_of_states_mass_mₑ": 2.2, "effective_density_of_conduction_states_at_300_K_per_cm3": 8e+19, "conduction_bottom_at": "zone-boundary point k = (0, 0.5, 0.5)", "distance_to_the_next_conduction_band_eV": 0.34, "hole_mass_mₑ": 6.2, "hole_masses_by_direction_mₑ": {"at 12° from [10−1]": 2.7, "at 4° from b": 14, "at 26° from [101]": 20}, "hole_density_of_states_mass_mₑ": 7.0, "effective_density_of_valence_states_at_300_K_per_cm3": 4.6e+20, "valence_top_at": "zone-boundary point k = (0.5, 0, 0)", "distance_to_the_next_valence_band_eV": 0.08}, "structure": {"cell": {"a": 5.933, "b": 8.365, "c": 10.289, "alpha": 79.1, "beta": 73.94, "gamma": 81.18}, "sites": [["C", "2i", 0.0409, 0.44, 0.2255], ["C", "2i", 0.0522, 0.3584, 0.3545], ["C", "2i", 0.2076, 0.0572, 0.1618], ["C", "2i", 0.202, 0.5501, 0.1529], ["C", "2i", 0.2283, 0.3834, 0.4127], ["C", "2i", 0.3451, 0.9607, 0.3691], ["C", "2i", 0.3816, 0.5756, 0.21], ["C", "2i", 0.3922, 0.4905, 0.34], ["C", "2i", 0.4416, 0.3162, 0.8599], ["H", "2i", 0.076, 0.7265, 0.5904], ["H", "2i", 0.0915, 0.5823, 0.8214], ["H", "2i", 0.1215, 0.1535, 0.9828], ["H", "2i", 0.1215, 0.2398, 0.5856], ["H", "2i", 0.1906, 0.0156, 0.4382], ["H", "2i", 0.3125, 0.6992, 0.992], ["H", "2i", 0.3289, 0.8307, 0.3766], ["H", "2i", 0.308, 0.3073, 0.8074], ["H", "2i", 0.5023, 0.9721, 0.3996], ["H", "2i", 0.4691, 0.4899, 0.6165], ["H", "2i", 0.5246, 0.0924, 0.182], ["O", "2i", 0.1815, 0.6307, 0.0287], ["O", "2i", 0.2506, 0.3057, 0.5379], ["N", "2i", 0.2499, 0.1421, 0.0336], ["N", "2i", 0.3713, 0.0437, 0.23], ["N", "2i", 0.4341, 0.2335, 0.9806], ["S", "2i", 0.0515, 0.0253, 0.7732]], "relaxed_in": "r²SCAN+rVV10", "starting_structure": "a measured one from the Crystallography Open Database"}, "ground_state": {"method": "r²SCAN+rVV10", "program": "dft", "energy_above_hull_meV_per_atom": 226, "magnetic_order": "none"}, "notes_on_the_results": {"on_the_method": {"known_error": "We have no test on crystals of molecules or on bands as narrow as its holes', whose masses depend strongly on the functional, and whose real carriers often hop as small polarons."}}, "run_times": {"this_property": ["r²SCAN+rVV10 single point with band energies, 5 runs (52 atoms, 24 k-points): from 21 s (bands at 58 k-points) to 55 s (bands at 320 k-points) on 16 vCPUs (Intel Xeon), summing to 3.3 min.", "BoltzTraP2, band interpolation and Boltzmann transport (52 atoms, 4 bands, 492 irreducible k-points): 6 s on 4 vCPUs (AMD EPYC).", "Together these used 53 vCPU-minutes."]}}